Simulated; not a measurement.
{"formula": "YMg11Cu", "space_group": "C2/m", "property": "relaxed structure and formation energy", "method": {"name": "r²SCAN", "program": "dft", "known_error": "On alloys and other crystals with few anions or none in our tests, it missed measured formation enthalpies by 0.05 eV per atom and volumes by 1.5% on average. Its competing phases and elements may have used any of our builds. Put on one zero, their energies agreed within 0.13 meV per atom in nine of ten, but about one magnetic run in fifty ended in another state."}, "notes": ["A learned potential took the relaxation's first steps, and DFT finished it. No distortion of lower symmetry was looked for, except any that an order of spins or orbitals brings, so the crystal may be unstable against one.", "The hull is built from a list of measured and predicted phases of these elements, in the same method. Most of those were relaxed by a learned potential and then loosely by DFT, which in a few left the potential's cell as it was.", "In our tests the cohesive energies of 22 transition metals missed by 0.4 eV per atom on average, and a compound carries its elements' errors in proportion.", "The states at the Fermi level are averaged over about 0.1 eV.", "A label such as Mg1 counts that element's sites, in the structure's order.", "The formation energy is relative to hcp Y (ferromagnetic in r²SCAN, unlike the real metal; the moments lower that metal by about 40 meV per Y atom), hcp Mg and fcc Cu.", "Our list of phases has no other structure of this formula, so none was compared."], "values": {"formation_energy_eV_per_atom": -0.035, "energy_above_hull_meV_per_atom": 22, "cohesive_energy_eV_per_atom": 2.1, "band_gap_eV": 0.0, "states_at_fermi_level_per_eV_per_atom": 0.36, "unenhanced_sommerfeld_coefficient_mJ_per_K2_per_mol_of_atoms": 0.85, "density_g_per_cm3": 2.42, "volume_Å3_per_atom": 22.15, "magnetic_order": "none", "dimensions_of_bonding": 3, "is_polar": false, "nearest_neighbours_Å": {"Mg–Cu": 2.79, "Mg–Mg": 2.84, "Y–Mg": 3.51}, "neighbours": {"Y": "18 Mg at 3.51 to 3.85 Å and 2 Cu at 3.85 Å", "Mg1": "2 Cu at 2.84 Å, 8 Mg (4 at 2.91 and 4 at 3.00 Å) and 2 Y at 3.79 Å [icosahedron]", "Mg2": "10 Mg at 2.84 to 3.16 Å and 2 Y at 3.85 Å [icosahedron]", "Mg3": "1 Cu at 2.79 Å, 9 Mg at 2.91 to 3.40 Å and 2 Y at 3.52 and 3.59 Å [distorted icosahedron]", "Mg4": "1 Cu at 2.99 Å, 12 Mg at 3.00 to 3.65 Å and 1 Y at 3.51 Å", "Cu": "10 Mg (4 at 2.79, 2 at 2.84 and 4 at 2.99 Å) and 2 Y at 3.85 Å [icosahedron]"}, "lowest_mixture_of_other_formulas": [{"formula": "Mg", "share_of_atoms": 0.6}, {"formula": "Y5Mg16Cu5", "space_group": "Cmcm", "share_of_atoms": 0.4, "formation_energy_eV_per_atom": -0.143, "structure_is_from": "the Materials Project"}], "energy_above_that_mixture_meV_per_atom": 22}, "structure": {"cell": {"a": 5.689, "b": 14.298, "c": 7.573, "beta": 110.75}, "sites": [["Y", "2a", 0, 0, 0], ["Mg", "2c", 0, 0, 0.5], ["Mg", "4e", 0.25, 0.25, 0], ["Mg", "8j", 0.0961, 0.3976, 0.2185], ["Mg", "8j", 0.1845, 0.1701, 0.3579], ["Cu", "2d", 0, 0.5, 0.5]], "relaxed_in": "r²SCAN", "before_relaxation": {"source": "a calculated one from the Alexandria database", "space_group": "C2/m", "cell": {"a": 5.727, "b": 14.279, "c": 7.612, "beta": 110.73}, "sites": [["Y", "2a", 0, 0, 0], ["Mg", "2c", 0, 0, 0.5], ["Mg", "4e", 0.25, 0.25, 0], ["Mg", "8j", 0.0959, 0.3974, 0.218], ["Mg", "8j", 0.1841, 0.1705, 0.3569], ["Cu", "2d", 0, 0.5, 0.5]]}}, "notes_on_the_results": {"notes": ["The relaxed crystal is itself among the listed phases, one from Alexandria.", "No lower state came from starting with parallel or opposed spins."]}, "run_times": {"relaxation_and_ground_state": ["The learned potential PET-MAD, first guess at the structure, which DFT may not use (13 atoms): 15 s on 4 vCPUs (AMD EPYC).", "r²SCAN single point, 3 runs (13 atoms): from 16 s (144 k-points, light settings) to 26 s (36 k-points, spin-polarised) on 4 vCPUs (AMD EPYC), summing to 59 s.", "r²SCAN single point, 8 runs: from 6 s (13 atoms, 144 k-points, spin-polarised, light settings) to 31 s (26 atoms, 72 k-points, spin-polarised, light settings) on 16 vCPUs (AMD EPYC), summing to 2.3 min.", "r²SCAN relaxation (13 atoms, 160 k-points, 5 steps): 14 s on 16 vCPUs (AMD EPYC).", "r²SCAN single point with band energies (13 atoms, 192 k-points, bands at 243 k-points): 17 s on 16 vCPUs (AMD EPYC).", "Together these used 50 vCPU-minutes."]}}